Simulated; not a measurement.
{"formula": "Ni5S4", "space_group": "I-42m", "property": "optical response and colour of a metal", "method": {"name": "r²SCAN", "program": "dft", "known_error": "In our tests on 21 metals, its reflectance near 633 nm missed the measured one by 4 percentage points in the median, but by 19 to 28 in copper, TiN and AuAl₂, and in an earlier test by 38 in VN."}, "notes": ["The spectrum is that of independent particles, without local fields or spin–orbit coupling. The free electrons' damping isn't calculated, but taken as 0.1 eV. The transitions between bands are smeared by 0.1 eV, and their lifetimes, which would smooth peaks and dips, are left out.", "A reflectance is a flat surface's at normal incidence, and the colour is that of its mirror reflection in daylight. They and ε are means over polarisations. The film is free-standing and has that mean ε, and the sunlight is AM1.5G. The sphere is far smaller than the wavelength, and a value for a range is a mean over photon energy. The dip is the lowest clear local minimum from 390 to 750 nm, and its place is only rough.", "These are the figures of the magnetic order that is given, and can change much with that order. The plasma energy and colour can be far off if the moments are false.", "The lowest plasmon is taken as the first energy at which ε₁ rises through zero with an ε₂ under 2, or under 5 if that zero is sharp. The strongest peak of energy loss can lie far higher."], "caution": "The crystal's structure or ground state is in some doubt; see the notes after the results.", "structure": {"cell": {"a": 4.998, "c": 10.398}, "sites": [["Ni", "2a", 0, 0, 0], ["Ni", "4c", 0, 0.5, 0], ["Ni", "4e", 0, 0, 0.2347], ["S", "8i", 0.2349, 0.2349, 0.3724]], "relaxed_in": "r²SCAN", "starting_structure": "a calculated one from the Alexandria database"}, "values": {"unscreened_plasma_energy_of_free_electrons_eV": 3.27, "least_unscreened_plasma_energy_over_polarisations_eV": 3.0, "polarisation_of_plasmon_and_onset": "across c", "lowest_plasmon_eV": 3.87, "interband_onset_eV": null, "width_of_clear_window_above_plasmon_eV": 0.52, "reflectance_percent": {"450 nm": 47, "550 nm": 55, "633 nm": 57, "650 nm": 59}, "permittivity_at_633_nm": {"ε1": -5.6, "ε2": 9.7}, "dip_in_reflectance": {"wavelength_nm": 460, "reflectance_percent": 45}, "interband_ε2": {"0.5 eV": 104, "0.75 eV": 65, "1 eV": 36, "1.25 eV": 20, "1.5 eV": 12, "2 eV": 9.7, "3 eV": 7.9, "5 eV": 4.8}, "plasmonic_quality_−ε1/ε2_at_633_nm": 0.58, "colour_CIELAB": {"L*": 79, "a*": 0, "b*": 7, "C*": 7}, "sunlight_absorbed_by_an_opaque_piece_percent": 34, "daylight_through_a_10_nm_film_percent": 41, "width_of_hyperbolic_range_eV": 0.0, "absorption_of_a_small_sphere_in_water_um2_per_um3": {"400 to 700 nm": 30, "700 to 1350 nm": 5.7}, "mean_interband_ε2_from_800_to_2500_nm": 42}, "ground_state": {"method": "r²SCAN", "program": "dft", "energy_above_hull_meV_per_atom": 62, "magnetic_order": "ferromagnetic", "kind_of_order_is_decided_in_this_method": false}, "notes_on_the_results": {"notes": ["The free electrons' plasma energy is 3.27 eV (3.4 across c and 3.0 along c). The plasmon is given for light polarised across c, where the crystal conducts best. With the transitions between bands, the lowest plasmon lies at 3.87 eV, where that polarisation's ε₁ rises through zero and ε₂, with the free electrons' part, is 0.84. By axis, the lowest plasmons are: 3.87 eV across c and 3.91 eV along c.", "Up to 8 eV, the mean ε₂ of the transitions between bands has a local peak of 7.6 at 5.5 eV. For light polarised across c, the ε₂ of the transitions between bands is already over 1 at 0.3 eV, the lowest energy that is looked at, so no onset is given. But it falls under 1 higher up. Counting only energies below 5 eV, it stays there longest from 3.80 eV, and that stretch ends at 4.39 eV. It stays under 1 from the plasmon up to 4.39 eV, which is a clear window of 0.52 eV.", "Between 0.5 and 5 eV, a small sphere of it in water absorbs with its most prominent peak at 3.64 eV, where its cross-section for each volume is 132 μm² per μm³ and ε is −2.8 + 2.0i for the polarisation that absorbs most. The sphere's plasmon needs ε₁ near −3.5 and a small ε₂.", "The remaining notes are on the crystal's structure and ground state.", "The magnetic order is undecided, since the lowest states are too close to rank with confidence. DFT often gives a metal weak moments that the real one lacks, so this one's may not be real."]}, "run_times": {"this_property": ["r²SCAN single point with independent-particle optics (9 atoms, 784 k-points, 392-point k-mesh for the optics, 125 bands, k·p interpolation between the k-points, spin-polarised): 3.4 min on 4 vCPUs (AMD EPYC)."]}}